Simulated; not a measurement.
{"material": "amorphous Si₀.₉Al₀.₁O₁.₉₅ on InAlAs₂", "family": "amorphous insulators on silicon, germanium and other cubic channels", "design": {"channel": "InAlAs2", "host": "Si", "guest": "Al", "share": 0.1, "nitrogen": 0}, "what": "one periodic stack of amorphous Si₀.₉Al₀.₁O₁.₉₅ and InAlAs₂(001), with two interfaces", "formula": "Al30In24As40O119Si49", "method": "A stack is periodic, with two abrupt interfaces on InAlAs₂(001), and has no native oxide, interlayer, hydrogen or fixed charge. Both of the channel's faces end in Al and In. The insulator has just enough extra anions to take the electrons of the faces' cut bonds. The channel is an unstrained, ordered cell of eight atoms, and not a random alloy. The insulator was melted and quenched between the faces by the learned potential PET-MAD, with every mass set to 25 u, under restraints that keep the channel whole, its back bonds free of anions, the anions apart and the film unpolarised. Then r²SCAN relaxed it for up to about eight steps at one k-point, with the channel's inner planes held, and lined up the two sides by the potentials at their atoms. The insulator's edges are medians over 6 cells of the glass alone, which PET-MAD quenched and r²SCAN relaxed. They are from PBE0 with 1/ε∞ of exact exchange, in one snapshot of PET-MAD's zero-point and 300 K vibrations. The channel's edges are HSE06's at r²SCAN's lattice, with the valence edge raised as spin–orbit coupling raises r²SCAN's. The code is our DFT code, but for the channel's lattice and spin–orbit shift and the glass's ε∞, which are VASP's.", "check_against_measurements": {"summary": "This method failed its check, against internal photoemission from one group on 12 channels and photoemission from seven groups on silicon. Between channels, a change in the insulator's conduction edge over the channel's valence edge was 0.68 eV off (root mean square), where 0.5 was allowed and predicting no change gives 0.70. A change of insulator was 0.69 eV off for electrons, against 0.64, and 0.87 for holes, against 0.92. Without silica, both were about twice as far off as predicting no change. Against internal photoemission, the conduction edges of insulators other than silica lay 0.5 eV too low on silicon, on average, and 0.5 eV too high on germanium. Barriers for holes were 0.7 eV too high on average, and Al₂O₃'s and HfO₂'s on silicon 0.9 to 2.3 eV too high. Nine of the alloy channels weren't compared, SiGe among them. The channel's gap, which the barrier for electrons subtracts, is unchecked, as are the density, the permittivity and the bonds.", "properties": {}}, "caveats": ["The potential feels no long-range field, and it sets where the ions near the interface end up, and so the interface's dipole. Melting eight pairs again in r²SCAN moved their mean barriers by up to 0.7 eV, and the standard errors leave that out.", "A stack has a gap if r²SCAN gives it over 0.3 eV at its one k-point. The others are averaged in, and the mean is unsound if they are the majority.", "By our own rule, a cell is partly crystallised if its cations' strongest Bragg peak is over half a perfect crystal's. Glassy ones have 0.15 to 0.4 of it, and some lie between.", "The hybrid's gaps of these glasses can miss those of real films by about 2 eV either way. Silica's is 9.9 eV against a measured 8.9 (Afanas'ev and Stesmans, 2000)."], "this_stack": {"electron_barrier_ev": 3.424, "hole_barrier_ev": 4.528, "r2scan_gap_at_one_k_point_ev": 1.855}, "mean_of_all_stacks": {"electron_barrier_ev": 3.741, "hole_barrier_ev": 4.214, "percent_with_a_gap": 100.0}, "partly_crystallised": false, "strongest_bragg_peak_of_the_cations": 0.215, "mean_atom_of_the_channel_faces": {"bonds_to_insulator_anions": 2.438, "bonds_to_insulator_cations": 0.375, "bonds_along_the_face": 0.0, "share_with_under_four_bonds": 0.0}, "largest_force_left_ev_angstrom": 0.042, "quench_ps": 13.8, "structure_from_learned_potential": {"lattice_angstrom": [[11.771, 0.0, 0.0], [0.0, 11.771, 0.0], [0.0, 0.0, 33.425]], "sites_fractional": [["Al", 0.037, 0.0337, 0.4223], ["In", 0.2576, 0.265, 0.4334], ["Al", 0.9908, 0.5427, 0.4541], ["In", 0.254, 0.7316, 0.4239], ["Al", 0.5096, 0.047, 0.4516], ["In", 0.7981, 0.2725, 0.4367], ["Al", 0.5369, 0.5461, 0.4641], ["In", 0.7683, 0.7581, 0.4428], ["As", 0.1098, 0.3935, 0.3973], ["As", 0.4022, 0.1383, 0.3954], ["As", 0.1303, 0.8812, 0.3891], ["As", 0.4091, 0.6059, 0.3963], ["As", 0.6171, 0.3782, 0.4044], ["As", 0.8888, 0.1298, 0.386], ["As", 0.6073, 0.8824, 0.4065], ["As", 0.8967, 0.6405, 0.394], ["Al", 0.0121, 0.2631, 0.35], ["In", 0.2689, 0.0164, 0.3499], ["Al", 0.0027, 0.7559, 0.3493], ["In", 0.2521, 0.4981, 0.3518], ["Al", 0.513, 0.262, 0.3531], ["In", 0.7393, 0.9916, 0.3535], ["Al", 0.5062, 0.7544, 0.3548], ["In", 0.7518, 0.5031, 0.3562], ["As", 0.1142, 0.125, 0.3081], ["As", 0.3858, 0.375, 0.3081], ["As", 0.1142, 0.625, 0.3081], ["As", 0.3858, 0.875, 0.3081], ["As", 0.6142, 0.125, 0.3081], ["As", 0.8858, 0.375, 0.3081], ["As", 0.6142, 0.625, 0.3081], ["As", 0.8858, 0.875, 0.3081], ["Al", 0.0, 0.0, 0.2641], ["In", 0.25, 0.25, 0.2641], ["Al", 0.0, 0.5, 0.2641], ["In", 0.25, 0.75, 0.2641], ["Al", 0.5, 0.0, 0.2641], ["In", 0.75, 0.25, 0.2641], ["Al", 0.5, 0.5, 0.2641], ["In", 0.75, 0.75, 0.2641], ["As", 0.1142, 0.375, 0.2201], ["As", 0.3858, 0.125, 0.2201], ["As", 0.1142, 0.875, 0.2201], ["As", 0.3858, 0.625, 0.2201], ["As", 0.6142, 0.375, 0.2201], ["As", 0.8858, 0.125, 0.2201], ["As", 0.6142, 0.875, 0.2201], ["As", 0.8858, 0.625, 0.2201], ["Al", 0.0, 0.25, 0.1761], ["In", 0.25, 0.0, 0.1761], ["Al", 0.0, 0.75, 0.1761], ["In", 0.25, 0.5, 0.1761], ["Al", 0.5, 0.25, 0.1761], ["In", 0.75, 0.0, 0.1761], ["Al", 0.5, 0.75, 0.1761], ["In", 0.75, 0.5, 0.1761], ["As", 0.1142, 0.125, 0.1321], ["As", 0.3858, 0.375, 0.1321], ["As", 0.1142, 0.625, 0.1321], ["As", 0.3858, 0.875, 0.1321], ["As", 0.6142, 0.125, 0.1321], ["As", 0.8858, 0.375, 0.1321], ["As", 0.6142, 0.625, 0.1321], ["As", 0.8858, 0.875, 0.1321], ["Al", 0.0019, 0.0014, 0.0918], ["In", 0.2554, 0.247, 0.0836], ["Al", 0.0012, 0.494, 0.0869], ["In", 0.261, 0.7371, 0.0905], ["Al", 0.5102, 0.9918, 0.0886], ["In", 0.7554, 0.2485, 0.0902], ["Al", 0.4986, 0.498, 0.0885], ["In", 0.7488, 0.7473, 0.0892], ["As", 0.0954, 0.3558, 0.0395], ["As", 0.4197, 0.1256, 0.043], ["As", 0.1167, 0.8676, 0.0544], ["As", 0.389, 0.6186, 0.0405], ["As", 0.6181, 0.3733, 0.0474], ["As", 0.8992, 0.1286, 0.0471], ["As", 0.5994, 0.8482, 0.0434], ["As", 0.8799, 0.6201, 0.0467], ["Al", 0.027, 0.1575, 0.9838], ["In", 0.286, 0.9654, 0.021], ["Al", 0.9964, 0.7566, 0.01], ["In", 0.2151, 0.5123, 0.0086], ["Al", 0.5933, 0.225, 0.9964], ["In", 0.7534, 0.9849, 0.0217], ["Al", 0.4612, 0.7022, 0.9751], ["In", 0.7459, 0.4918, 0.9997], ["O", 0.4926, 0.0744, 0.5481], ["O", 0.7675, 0.9473, 0.937], ["O", 0.6809, 0.5891, 0.4649], ["O", 0.9787, 0.6614, 0.6302], ["Si", 0.3445, 0.178, 0.7876], ["O", 0.4571, 0.7043, 0.7198], ["O", 0.3442, 0.4302, 0.6899], ["O", 0.978, 0.925, 0.9028], ["O", 0.1497, 0.4062, 0.5579], ["Si", 0.1385, 0.7263, 0.5001], ["Si", 0.6251, 0.2673, 0.6731], ["O", 0.4373, 0.0978, 0.8104], ["Si", 0.3194, 0.5146, 0.9212], ["O", 0.6506, 0.1388, 0.8189], ["Si", 0.6423, 0.6478, 0.927], ["O", 0.07, 0.4557, 0.4869], ["O", 0.6527, 0.705, 0.7954], ["Si", 0.3118, 0.9096, 0.6737], ["O", 0.1481, 0.6288, 0.536], ["Al", 0.8668, 0.2603, 0.6219], ["Si", 0.2594, 0.4128, 0.588], ["O", 0.5394, 0.1664, 0.6841], ["Si", 0.945, 0.9089, 0.5053], ["Si", 0.1372, 0.7857, 0.7292], ["O", 0.9012, 0.4982, 0.8787], ["Si", 0.4656, 0.7098, 0.6719], ["Al", 0.3728, 0.7196, 0.7602], ["O", 0.8481, 0.0199, 0.6284], ["O", 0.3503, 0.3992, 0.9477], ["O", 0.6235, 0.2555, 0.5425], ["O", 0.8036, 0.3836, 0.6076], ["Si", 0.9477, 0.2985, 0.7832], ["Si", 0.693, 0.8204, 0.6791], ["O", 0.3574, 0.8312, 0.9742], ["O", 0.8457, 0.0923, 0.7074], ["Si", 0.617, 0.1166, 0.5323], ["Si", 0.6818, 0.4808, 0.7057], ["Si", 0.4701, 0.4641, 0.6757], ["O", 0.2332, 0.3482, 0.6293], ["Si", 0.8931, 0.0747, 0.7522], ["O", 0.8457, 0.0428, 0.8563], ["O", 0.3298, 0.1728, 0.9496], ["Si", 0.2074, 0.1129, 0.9504], ["O", 0.1614, 0.5477, 0.6623], ["Si", 0.2195, 0.4232, 0.6703], ["Al", 0.8131, 0.9631, 0.5813], ["O", 0.5149, 0.4356, 0.5081], ["O", 0.3844, 0.8561, 0.897], ["Al", 0.3786, 0.3789, 0.8458], ["O", 0.8555, 0.1829, 0.7845], ["O", 0.7431, 0.5615, 0.7383], ["O", 0.9282, 0.0673, 0.9628], ["O", 0.4369, 0.7574, 0.8033], ["O", 0.7291, 0.1898, 0.6495], ["O", 0.5054, 0.4444, 0.8333], ["O", 0.6425, 0.0854, 0.9799], ["O", 0.9606, 0.4982, 0.6867], ["Si", 0.5635, 0.0578, 0.797], ["O", 0.1352, 0.3581, 0.7002], ["Si", 0.4692, 0.0952, 0.7173], ["Si", 0.289, 0.8586, 0.9318], ["Si", 0.0172, 0.1531, 0.4849], ["O", 0.0616, 0.0389, 0.8368], ["Si", 0.3947, 0.2781, 0.9296], ["Si", 0.7911, 0.5172, 0.4823], ["O", 0.9275, 0.8475, 0.9771], ["O", 0.1034, 0.1943, 0.9387], ["O", 0.2933, 0.9747, 0.5529], ["Si", 0.7274, 0.4944, 0.612], ["O", 0.9481, 0.3217, 0.7366], ["O", 0.5464, 0.488, 0.7152], ["Si", 0.2182, 0.9406, 0.5921], ["O", 0.8326, 0.8536, 0.4899], ["O", 0.7757, 0.6635, 0.9177], ["O", 0.6928, 0.1586, 0.9082], ["Si", 0.4061, 0.9882, 0.5259], ["O", 0.9569, 0.2813, 0.6608], ["O", 0.8231, 0.2902, 0.8574], ["O", 0.2915, 0.4883, 0.5039], ["Si", 0.5206, 0.8558, 0.9002], ["O", 0.4674, 0.8643, 0.5191], ["O", 0.1628, 0.0902, 0.997], ["O", 0.1911, 0.7662, 0.9224], ["O", 0.4707, 0.6635, 0.4836], ["O", 0.1065, 0.0226, 0.5919], ["O", 0.6952, 0.7819, 0.7251], ["O", 0.377, 0.6956, 0.5558], ["O", 0.0834, 0.1475, 0.5268], ["Si", 0.564, 0.795, 0.8146], ["Si", 0.0368, 0.6047, 0.67], ["O", 0.7027, 0.3413, 0.7049], ["Si", 0.8396, 0.4212, 0.8453], ["O", 0.7137, 0.3032, 0.9692], ["O", 0.6879, 0.9594, 0.6765], ["O", 0.7021, 0.5219, 0.6596], ["Si", 0.7378, 0.6896, 0.7575], ["O", 0.9375, 0.1858, 0.585], ["Si", 0.6561, 0.2821, 0.9261], ["O", 0.7379, 0.4314, 0.5151], ["O", 0.2042, 0.8814, 0.7026], ["O", 0.3793, 0.1771, 0.7399], ["O", 0.6203, 0.4646, 0.5807], ["Si", 0.4034, 0.7444, 0.5132], ["O", 0.0565, 0.8294, 0.5117], ["O", 0.4059, 0.9846, 0.6981], ["Si", 0.8552, 0.7165, 0.6163], ["O", 0.2713, 0.7689, 0.4908], ["O", 0.6391, 0.3799, 0.8952], ["O", 0.4017, 0.275, 0.8829], ["O", 0.8601, 0.4401, 0.4495], ["O", 0.8686, 0.4941, 0.9567], ["O", 0.7109, 0.0446, 0.5565], ["O", 0.5388, 0.3601, 0.6521], ["O", 0.229, 0.1041, 0.7912], ["Si", 0.6082, 0.4759, 0.8608], ["O", 0.8895, 0.6092, 0.4899], ["O", 0.9112, 0.4154, 0.8039], ["O", 0.9452, 0.8509, 0.8304], ["O", 0.9856, 0.0103, 0.4734], ["O", 0.1084, 0.1515, 0.4474], ["Si", 0.9572, 0.9667, 0.8567], ["O", 0.8035, 0.7665, 0.6581], ["O", 0.5809, 0.772, 0.6576], ["O", 0.8531, 0.9523, 0.7687], ["O", 0.8469, 0.8188, 0.5846], ["O", 0.5641, 0.7679, 0.9367], ["O", 0.5896, 0.9251, 0.8045], ["O", 0.7841, 0.6114, 0.5968], ["Si", 0.8845, 0.5735, 0.9186], ["Si", 0.3786, 0.3836, 0.5146], ["Si", 0.669, 0.0422, 0.9335], ["O", 0.2789, 0.9778, 0.6336], ["O", 0.5804, 0.7974, 0.863], ["O", 0.0594, 0.2484, 0.8048], ["O", 0.3295, 0.303, 0.805], ["Si", 0.1587, 0.4891, 0.5197], ["O", 0.2307, 0.7152, 0.7542], ["Al", 0.2518, 0.6764, 0.5805], ["O", 0.8644, 0.7244, 0.7716], ["Si", 0.9293, 0.841, 0.7825], ["O", 0.9976, 0.6537, 0.9193], ["O", 0.3557, 0.2828, 0.4846], ["Si", 0.1188, 0.6615, 0.9401], ["O", 0.1894, 0.5406, 0.9395], ["O", 0.6135, 0.5985, 0.9715], ["O", 0.0296, 0.081, 0.757], ["O", 0.2764, 0.5432, 0.5983], ["O", 0.9034, 0.2218, 0.4839], ["O", 0.2304, 0.9831, 0.9344], ["Si", 0.9073, 0.9451, 0.9436], ["O", 0.7226, 0.4876, 0.8349], ["O", 0.4618, 0.5839, 0.6517], ["O", 0.1043, 0.672, 0.9885], ["O", 0.5612, 0.9816, 0.9127], ["O", 0.3869, 0.0257, 0.4798], ["Si", 0.9978, 0.3648, 0.6948], ["O", 0.5842, 0.5843, 0.8899], ["O", 0.9326, 0.9915, 0.5461], ["O", 0.1901, 0.8064, 0.5913], ["O", 0.0572, 0.7053, 0.7018], ["Si", 0.6265, 0.392, 0.5397], ["Al", 0.7836, 0.1616, 0.8365], ["Si", 0.097, 0.1156, 0.7984], ["O", 0.6166, 0.1009, 0.4832], ["O", 0.1058, 0.6623, 0.4588], ["Si", 0.0198, 0.0958, 0.566], ["O", 0.3608, 0.7884, 0.657], ["O", 0.391, 0.6177, 0.9398], ["O", 0.525, 0.2589, 0.9482], ["O", 0.3132, 0.4885, 0.8749], ["Si", 0.7781, 0.0591, 0.6666], ["O", 0.366, 0.3583, 0.5623], ["O", 0.051, 0.8457, 0.7605], ["O", 0.5687, 0.0625, 0.7483]]}, "structure_after_r2scan": {"lattice_angstrom": [[11.771, 0.0, 0.0], [0.0, 11.771, 0.0], [0.0, 0.0, 33.425]], "sites_fractional": [["Al", 0.0281, 0.0336, 0.4224], ["In", 0.2446, 0.2623, 0.4315], ["Al", 0.9701, 0.5517, 0.4542], ["In", 0.2438, 0.7312, 0.4256], ["Al", 0.486, 0.0494, 0.4514], ["In", 0.7894, 0.2756, 0.4349], ["Al", 0.5159, 0.5589, 0.4631], ["In", 0.7511, 0.7594, 0.4416], ["As", 0.0997, 0.3929, 0.397], ["As", 0.3935, 0.141, 0.3941], ["As", 0.1241, 0.8808, 0.3899], ["As", 0.4008, 0.6067, 0.3978], ["As", 0.6096, 0.3769, 0.4033], ["As", 0.8831, 0.1308, 0.3854], ["As", 0.5947, 0.8844, 0.4057], ["As", 0.8852, 0.6447, 0.3935], ["Al", 0.0095, 0.2605, 0.3496], ["In", 0.2643, 0.0126, 0.3499], ["Al", 0.0003, 0.7542, 0.3492], ["In", 0.2474, 0.493, 0.352], ["Al", 0.5115, 0.2606, 0.3522], ["In", 0.7363, 0.9891, 0.3536], ["Al", 0.5026, 0.7528, 0.3547], ["In", 0.7478, 0.4994, 0.3558], ["As", 0.1142, 0.125, 0.3081], ["As", 0.3858, 0.375, 0.3081], ["As", 0.1142, 0.625, 0.3081], ["As", 0.3858, 0.875, 0.3081], ["As", 0.6142, 0.125, 0.3081], ["As", 0.8858, 0.375, 0.3081], ["As", 0.6142, 0.625, 0.3081], ["As", 0.8858, 0.875, 0.3081], ["Al", 0.0, 0.0, 0.2641], ["In", 0.25, 0.25, 0.2641], ["Al", 0.0, 0.5, 0.2641], ["In", 0.25, 0.75, 0.2641], ["Al", 0.5, 0.0, 0.2641], ["In", 0.75, 0.25, 0.2641], ["Al", 0.5, 0.5, 0.2641], ["In", 0.75, 0.75, 0.2641], ["As", 0.1142, 0.375, 0.2201], ["As", 0.3858, 0.125, 0.2201], ["As", 0.1142, 0.875, 0.2201], ["As", 0.3858, 0.625, 0.2201], ["As", 0.6142, 0.375, 0.2201], ["As", 0.8858, 0.125, 0.2201], ["As", 0.6142, 0.875, 0.2201], ["As", 0.8858, 0.625, 0.2201], ["Al", 0.0, 0.25, 0.1761], ["In", 0.25, 0.0, 0.1761], ["Al", 0.0, 0.75, 0.1761], ["In", 0.25, 0.5, 0.1761], ["Al", 0.5, 0.25, 0.1761], ["In", 0.75, 0.0, 0.1761], ["Al", 0.5, 0.75, 0.1761], ["In", 0.75, 0.5, 0.1761], ["As", 0.1142, 0.125, 0.1321], ["As", 0.3858, 0.375, 0.1321], ["As", 0.1142, 0.625, 0.1321], ["As", 0.3858, 0.875, 0.1321], ["As", 0.6142, 0.125, 0.1321], ["As", 0.8858, 0.375, 0.1321], ["As", 0.6142, 0.625, 0.1321], ["As", 0.8858, 0.875, 0.1321], ["Al", 0.9995, 0.0031, 0.0902], ["In", 0.2504, 0.2518, 0.0839], ["Al", 0.9997, 0.4954, 0.0872], ["In", 0.2539, 0.7434, 0.0896], ["Al", 0.5094, 0.9925, 0.087], ["In", 0.7446, 0.2597, 0.0902], ["Al", 0.4946, 0.5005, 0.0881], ["In", 0.7458, 0.7515, 0.0888], ["As", 0.0899, 0.3559, 0.0403], ["As", 0.4064, 0.1219, 0.0405], ["As", 0.0993, 0.8596, 0.05], ["As", 0.385, 0.6235, 0.0398], ["As", 0.5978, 0.3649, 0.045], ["As", 0.8997, 0.1466, 0.0482], ["As", 0.6031, 0.854, 0.0411], ["As", 0.8656, 0.6096, 0.0468], ["Al", 0.994, 0.1237, 0.9821], ["In", 0.27, 0.9599, 0.0172], ["Al", 0.9764, 0.7388, 0.0067], ["In", 0.206, 0.5165, 0.0103], ["Al", 0.5661, 0.2112, 0.9931], ["In", 0.7546, 0.9995, 0.0219], ["Al", 0.4384, 0.6806, 0.9698], ["In", 0.722, 0.4879, 0.9987], ["O", 0.4639, 0.0852, 0.5477], ["O", 0.7387, 0.928, 0.9295], ["O", 0.6618, 0.5936, 0.4632], ["O", 0.9485, 0.6581, 0.628], ["Si", 0.3153, 0.1658, 0.7829], ["O", 0.4284, 0.7011, 0.7177], ["O", 0.3147, 0.4318, 0.6874], ["O", 0.9526, 0.9145, 0.901], ["O", 0.1313, 0.4084, 0.5553], ["Si", 0.12, 0.7319, 0.5007], ["Si", 0.5936, 0.2626, 0.67], ["O", 0.4099, 0.086, 0.8048], ["Si", 0.2905, 0.493, 0.9177], ["O", 0.6249, 0.1126, 0.8164], ["Si", 0.6166, 0.6342, 0.9218], ["O", 0.0503, 0.463, 0.4854], ["O", 0.6281, 0.6941, 0.7935], ["Si", 0.2846, 0.9038, 0.6721], ["O", 0.13, 0.6318, 0.5356], ["Al", 0.836, 0.2586, 0.6201], ["Si", 0.2409, 0.4137, 0.5855], ["O", 0.5058, 0.1617, 0.6784], ["Si", 0.9249, 0.9119, 0.5044], ["Si", 0.1112, 0.7774, 0.7272], ["O", 0.8706, 0.4798, 0.8774], ["Si", 0.4376, 0.707, 0.6698], ["Al", 0.345, 0.7052, 0.7585], ["O", 0.8204, 0.0177, 0.6265], ["O", 0.3241, 0.377, 0.9428], ["O", 0.6008, 0.2601, 0.5406], ["O", 0.773, 0.3819, 0.6058], ["Si", 0.9224, 0.2858, 0.7814], ["Si", 0.6646, 0.8171, 0.6775], ["O", 0.3368, 0.8076, 0.9697], ["O", 0.8184, 0.0867, 0.7054], ["Si", 0.5904, 0.1211, 0.5318], ["Si", 0.652, 0.4743, 0.7038], ["Si", 0.4415, 0.462, 0.6734], ["O", 0.2124, 0.3458, 0.626], ["Si", 0.8654, 0.0646, 0.7499], ["O", 0.823, 0.0311, 0.8532], ["O", 0.2884, 0.155, 0.9407], ["Si", 0.1712, 0.089, 0.9462], ["O", 0.1305, 0.5423, 0.6579], ["Si", 0.1917, 0.4199, 0.6667], ["Al", 0.7853, 0.9628, 0.5791], ["O", 0.4949, 0.4419, 0.5059], ["O", 0.357, 0.8432, 0.8928], ["Al", 0.3507, 0.363, 0.8416], ["O", 0.8281, 0.1721, 0.782], ["O", 0.7155, 0.5525, 0.7364], ["O", 0.8893, 0.0241, 0.9698], ["O", 0.4097, 0.7332, 0.8024], ["O", 0.6999, 0.1857, 0.6474], ["O", 0.4762, 0.4305, 0.8283], ["O", 0.6287, 0.0744, 0.9778], ["O", 0.9334, 0.4945, 0.6856], ["Si", 0.535, 0.0439, 0.7912], ["O", 0.108, 0.353, 0.6962], ["Si", 0.4419, 0.0897, 0.7129], ["Si", 0.2646, 0.8363, 0.9287], ["Si", 0.0034, 0.1537, 0.4848], ["O", 0.0383, 0.0225, 0.834], ["Si", 0.3646, 0.2566, 0.9239], ["Si", 0.7709, 0.5216, 0.4816], ["O", 0.8993, 0.8085, 0.97], ["O", 0.0544, 0.1496, 0.9335], ["O", 0.2657, 0.9807, 0.5526], ["Si", 0.6981, 0.4938, 0.6104], ["O", 0.9262, 0.3147, 0.7353], ["O", 0.5167, 0.4834, 0.7133], ["Si", 0.1908, 0.9419, 0.5913], ["O", 0.813, 0.8572, 0.4885], ["O", 0.7502, 0.6498, 0.9131], ["O", 0.6643, 0.1424, 0.9046], ["Si", 0.3794, 0.9962, 0.5259], ["O", 0.924, 0.2795, 0.6594], ["O", 0.7907, 0.275, 0.8552], ["O", 0.2726, 0.4927, 0.5017], ["Si", 0.493, 0.847, 0.8971], ["O", 0.4455, 0.8744, 0.5211], ["O", 0.1385, 0.0804, 0.9944], ["O", 0.169, 0.7434, 0.9173], ["O", 0.4544, 0.6743, 0.4859], ["O", 0.0771, 0.0209, 0.5921], ["O", 0.6674, 0.7733, 0.7229], ["O", 0.3582, 0.7039, 0.5581], ["O", 0.0638, 0.1466, 0.5277], ["Si", 0.5349, 0.7828, 0.8107], ["Si", 0.0076, 0.6002, 0.6673], ["O", 0.67, 0.3346, 0.7026], ["Si", 0.8105, 0.4053, 0.8434], ["O", 0.6774, 0.2934, 0.9647], ["O", 0.6602, 0.956, 0.6751], ["O", 0.6737, 0.5184, 0.6582], ["Si", 0.7112, 0.6808, 0.7552], ["O", 0.9109, 0.1867, 0.5838], ["Si", 0.6218, 0.2654, 0.922], ["O", 0.7167, 0.4374, 0.5147], ["O", 0.1786, 0.8752, 0.7016], ["O", 0.3483, 0.1677, 0.7352], ["O", 0.5916, 0.4669, 0.5791], ["Si", 0.385, 0.7529, 0.5155], ["O", 0.0361, 0.8333, 0.5125], ["O", 0.3831, 0.9741, 0.6958], ["Si", 0.8263, 0.7158, 0.6142], ["O", 0.2531, 0.7746, 0.4924], ["O", 0.6013, 0.3646, 0.8915], ["O", 0.3775, 0.2567, 0.8773], ["O", 0.8431, 0.4458, 0.4494], ["O", 0.8428, 0.486, 0.9555], ["O", 0.6824, 0.0469, 0.5561], ["O", 0.5088, 0.3579, 0.6494], ["O", 0.2017, 0.0893, 0.787], ["Si", 0.5779, 0.461, 0.8565], ["O", 0.8677, 0.6152, 0.4898], ["O", 0.8864, 0.4011, 0.803], ["O", 0.9171, 0.8382, 0.8282], ["O", 0.97, 0.0119, 0.4728], ["O", 0.0981, 0.1504, 0.4484], ["Si", 0.9326, 0.9536, 0.8546], ["O", 0.7749, 0.7652, 0.656], ["O", 0.5516, 0.7717, 0.6558], ["O", 0.8265, 0.9412, 0.7658], ["O", 0.8187, 0.8183, 0.5825], ["O", 0.537, 0.7521, 0.9309], ["O", 0.5492, 0.9076, 0.7927], ["O", 0.754, 0.6111, 0.5953], ["Si", 0.8586, 0.56, 0.9162], ["Si", 0.3603, 0.3882, 0.5122], ["Si", 0.6435, 0.0271, 0.9315], ["O", 0.251, 0.9764, 0.6332], ["O", 0.5571, 0.803, 0.8583], ["O", 0.0326, 0.233, 0.8032], ["O", 0.2986, 0.29, 0.8006], ["Si", 0.1402, 0.494, 0.5179], ["O", 0.2037, 0.703, 0.7512], ["Al", 0.2314, 0.6785, 0.5809], ["O", 0.8388, 0.7145, 0.7684], ["Si", 0.903, 0.8304, 0.7803], ["O", 0.9741, 0.6358, 0.9155], ["O", 0.3407, 0.2865, 0.4825], ["Si", 0.0955, 0.6414, 0.9364], ["O", 0.1619, 0.5197, 0.9357], ["O", 0.5861, 0.5853, 0.9663], ["O", 0.0019, 0.0693, 0.7542], ["O", 0.2575, 0.5435, 0.5968], ["O", 0.892, 0.2258, 0.4828], ["O", 0.2003, 0.9572, 0.9346], ["Si", 0.8742, 0.9138, 0.9407], ["O", 0.6941, 0.47, 0.8315], ["O", 0.4371, 0.5817, 0.6495], ["O", 0.0871, 0.6581, 0.9849], ["O", 0.5284, 0.9699, 0.9143], ["O", 0.3617, 0.029, 0.4792], ["Si", 0.9704, 0.3608, 0.693], ["O", 0.5586, 0.574, 0.8838], ["O", 0.9064, 0.9942, 0.5448], ["O", 0.1644, 0.8075, 0.5898], ["O", 0.0311, 0.7008, 0.6988], ["Si", 0.6035, 0.3965, 0.5378], ["Al", 0.7545, 0.1462, 0.8345], ["Si", 0.0705, 0.1008, 0.7957], ["O", 0.592, 0.1016, 0.4832], ["O", 0.0879, 0.6695, 0.4591], ["Si", 0.9938, 0.0962, 0.5656], ["O", 0.3307, 0.7822, 0.6544], ["O", 0.3647, 0.5943, 0.9364], ["O", 0.4924, 0.2322, 0.944], ["O", 0.2842, 0.469, 0.8711], ["Si", 0.75, 0.0553, 0.6646], ["O", 0.3478, 0.3612, 0.5598], ["O", 0.0257, 0.8359, 0.759], ["O", 0.5456, 0.0664, 0.7434]]}, "definitions": "The barrier for holes is the channel's valence edge less the insulator's, and that for electrons is the insulator's conduction edge less the channel's. By our own rule, the glass's valence edge passes over one filled level for every 20 anions, which in oxides usually puts it 0.2 to 0.7 eV under the highest, and with nitrogen can put it further. Its conduction edge passes over up to as many empty levels that are spread over fewer than ten atoms.", "run_times": ["r²SCAN and HSE06 on the channel's crystal in our DFT code (8 atoms): 322 s on 16 vCPUs (Intel Xeon).", "melt, quench and vibrations of the glass with PET-MAD, 6 runs (118 atoms): 2,426 to 2,746 s each on 4 vCPUs (AMD EPYC).", "r²SCAN relaxation of the glass in our DFT code, 6 runs (118 atoms): 82 to 181 s each on 16 vCPUs (AMD EPYC, Intel Xeon).", "levels of the glass in our DFT code, once with HSE06 and twice with dielectric-dependent PBE0, 6 runs (118 atoms): 219 to 574 s each on 16 vCPUs (AMD EPYC, Intel Xeon).", "melt and quench of the insulator on the channel with PET-MAD, 10 runs (262 atoms): 697 to 2,441 s each on 16 vCPUs (AMD EPYC, Intel Xeon).", "r²SCAN relaxation of the stack in our DFT code, 10 runs (262 atoms): 252 to 431 s each on 16 vCPUs (AMD EPYC, Intel Xeon)."]}